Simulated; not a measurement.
{"formula": "CaSiO3", "space_group": "C2/c", "property": "point defect", "of": {"defect": "Ca vacancy", "site": ["Ca", "4c", 0.25, 0.25, 0]}, "method": {"name": "HSE06 supercell at one k-point, with the atoms held where r²SCAN left them after a search in PBEsol, and corrected for its size", "program": "VASP 6.6.1, with our DFT code for the band gap and the permittivities, and pydefect 0.10.1 for the correction", "known_error": "This sort of defect wasn't checked systematically, but donors' levels deeper than 0.1 eV were 0.3 eV from measured ones on average, and anion vacancies' 0.5 eV; it binds localised holes less deeply than our study in r²SCAN, by up to 2 eV in the widest gaps."}, "notes": ["Only the nearest neighbours are listed, so longer bonds may be left out.", "The remaining notes are on the crystal's structure and ground state.", "A real form can lie above another if it is made at high pressure or temperature. DFT can also misrank two forms, as r²SCAN puts rutile above anatase, and hcp Co above bcc.", "The gap in r²SCAN is typically 20 to 30% too narrow, by our tests."], "caution": "Some of these results are doubtful; see the notes after them.", "structure": {"cell": {"a": 11.806, "b": 6.846, "c": 10.513, "beta": 111.26}, "sites": [["Ca", "4c", 0.25, 0.25, 0], ["Ca", "8f", 0.0869, 0.2407, 0.499], ["Si", "4e", 0, 0.8407, 0.25], ["Si", "8f", 0.1281, 0.4528, 0.2447], ["O", "4e", 0, 0.3581, 0.25], ["O", "8f", 0.0499, 0.0558, 0.8948], ["O", "8f", 0.1116, 0.3061, 0.7477], ["O", "8f", 0.1277, 0.4043, 0.096], ["O", "8f", 0.2293, 0.3989, 0.3876]], "relaxed_in": "r²SCAN", "starting_structure": "a measured one from the Crystallography Open Database"}, "values": {"host_band_gap_eV": 6.54, "stable_charges": null, "transition_levels": [{"charges": "+2/0", "above_valence_band_eV": null, "below_conduction_band_eV": null}, {"charges": "0/-1", "above_valence_band_eV": 1.16, "below_conduction_band_eV": 5.38}, {"charges": "-1/-2", "above_valence_band_eV": 1.28, "below_conduction_band_eV": 5.26}]}, "ground_state": {"method": "r²SCAN", "program": "our DFT code", "energy_above_hull_meV_per_atom": 17, "magnetic_order": "none"}, "notes_on_the_results": {"notes": ["Charges from +2 to −2 were calculated, in a supercell of 90 atoms whose images lie 10.5 Å apart. There, at one mean-value k-point, away from Γ, VASP relaxed 45 defect structures with PBEsol, and then, with r²SCAN, the best at each charge that the defect held. A relaxation stops, often at its first step in the second functional, once it is predicted to gain under 4 meV more in the first or 8 meV in the second, and that gain is counted. One that runs out of steps may have up to 50 meV left. The size correction (after Kumagai and Oba) uses a static permittivity of 7.6 to 10.4 by axis. Of two sites it is on the one that is lowest at a charge of −2, by 0.06 eV in PBEsol. Its other charges were started only there, and on another site its levels may differ.", "VASP then ran HSE06 on four of the defect's structures and on the perfect cell, with the atoms held. Those are the states that were stable in r²SCAN or might become so, and the hybrid hasn't tested any other charge. The valence-band top is the perfect cell's highest level, moved by r²SCAN's step from its k-point to the true top, and the gap of 6.5 eV is HSE06's by our DFT code.", "As the Fermi level rises through the gap, the defect's charge seems to go from +2 to 0, then −1, then −2. (+2/0) isn't settled: at a charge of +1, its electron might trap itself in so polar a crystal, and no distortion that would trap it was calculated. Whatever that state's energy, the charges +2 and 0 cross 0.07 eV above the valence-band top and 6.47 eV below the conduction-band bottom. The charge of 0 may not be stable at all, since the state at a charge of +1 may lie lower. (0/−1) lies 1.16 eV above the valence-band top and 5.38 eV below the conduction-band bottom. (−1/−2) lies 1.28 eV above the valence-band top and 5.26 eV below the conduction-band bottom.", "Counting from the valence-band top, the study from r²SCAN's energies, in the same gap, has (0/−1) not settled; (−1/−2) at 2.33 eV. That study's energy at a charge of −1 isn't plain r²SCAN's, whose self-interaction tends to spread a carrier. The trapped hole's energy is taken from its orbital, as calculated in the same structure without that carrier.", "At a charge of −2, its 8 nearest O (at first 2.30 to 2.65 Å away) move by up to 0.3 Å outwards. At a charge of −1, with one unpaired electron and 77% of the atoms' spin on one O, its 8 nearest O (at first 2.30 to 2.65 Å away) move by up to 0.4 Å outwards and 0.1 Å inwards. At a charge of 0, one O atom nearby moves 2.4 Å towards the site, and then has 1 Si at 1.55 Å and 1 Ca at 2.24 Å, while one other O atom moves 1.7 Å, and two O have formed a bond of 1.52 Å. At a charge of +2, one O atom nearby moves 2.3 Å, into the empty site, and then has 2 O at 1.47 Å.", "At a charge of 0, HSE06 leaves a force of 1.5 eV/Å, net of any in the perfect cell, on an atom, so that state might gain up to some tenths of an eV by relaxing. With self-interaction taken out, the study in r²SCAN traps a hole 2.33 eV from the valence-band top, at a charge of −1. Methods can differ by half an eV or more on such a carrier, even on one structure.", "At a charge of +2 at least one starting structure didn't settle, or rearranged the whole cell, and is left out. At a charge of 0 or above, the vacancy's holes can bond the anions around it in many ways. So further starting structures brought those anions together, or moved one towards the empty site. The most promising new structures, if any, were also relaxed in r²SCAN, and count where it finds them clearly lower. A still lower one isn't ruled out.", "The charge −1 is stable by only 0.06 eV, which is within this method's error, so it may not be stable at all. HSE06 often makes so wide a gap too narrow, by a few tenths of an eV or, in the widest, by over 2 eV, so levels may lie further from one edge or both than is given, and one just inside the true gap may be missed.", "The remaining notes are on the crystal's structure and ground state.", "The crystal lies 17 meV per atom above another structure of this formula, a measured one (COD 9005777) in space group P-1."]}, "run_times": {"this_property": ["Our DFT code, r²SCAN single point (30 atoms, 24 k-points): 11 s on 4 vCPUs (AMD EPYC).", "Our DFT code, HSE06 single point with band energies (30 atoms, 15 k-points, bands at 1 k-point): 64 s on 16 vCPUs (AMD EPYC).", "Our DFT code, r²SCAN single point with band energies (30 atoms, 63 k-points, bands at 4 k-points): 11 s on 16 vCPUs (AMD EPYC).", "Our DFT code, r²SCAN DFPT Γ-point phonons, permittivity and Born charges with their ground state (30 atoms, 24 k-points, further k-points of its own for the field's response): 6 s on one H100 GPU.", "pydefect, finite-size charge corrections, 49 runs: 2 to 8 s each on 4 vCPUs, summing to 2.4 min.", "Its runs, timed or not, include those on the perfect crystal, and the semilocal search for the defect's structures."]}}